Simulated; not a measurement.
{"formula": "FeCo7", "space_group": "Fmmm", "property": "magnetic moments under pressure", "method": {"name": "r²SCAN, from cells of slightly less and more volume with the shape and atoms relaxed, at 0 K", "program": "dft", "known_error": "In our tests of r²SCAN on three strongly magnetic metals, the net moment's fall with pressure was within 12% of the measured one in two of them, but three times too small in YFe₂, and in 29 crystals whose d ln m/d ln V was 1 or more, another meta-GGA found no magnetic order in half, and typically differed by a factor of two in the rest."}, "notes": ["The remaining notes are on the crystal's structure and ground state.", "r²SCAN puts the magnetic metals Cr, Fe and Co too low in energy beside many of their compounds, so one that has been made can seem unstable, most of all where that element is among its competing phases.", "r²SCAN can give a metal moments that are too large, or that the real one lacks, and can choose the wrong order."], "values": {"log_moment_slope_with_log_volume": 0.44, "hydrostatic_bulk_modulus_GPa": 206}, "structure": {"cell": {"a": 4.98, "b": 7.047, "c": 9.985}, "sites": [["Fe", "4a", 0, 0, 0], ["Co", "4b", 0, 0, 0.5], ["Co", "8i", 0, 0, 0.2525], ["Co", "16j", 0.25, 0.25, 0.1266]], "relaxed_in": "r²SCAN", "starting_structure": "a calculated one from the Alexandria database"}, "ground_state": {"method": "r²SCAN", "program": "dft", "energy_above_hull_meV_per_atom": 48, "magnetic_order": "ferromagnetic"}, "notes_on_the_results": {"notes": ["With 2% less and more volume (steps of 0.02 in ln V), and the shape and atoms relaxed, in the same magnetic order, the pressure changes by +4.28 and −3.96 GPa, which is a bulk modulus of 206 GPa. Each 1% of volume changes a by 0.32%, b by 0.36% and c by 0.32%.", "The integral of the spin density's size, which is 2.19 μB per atom, changes by −0.96% when squeezed and by +0.82% when stretched, so d ln m/d ln V is 0.44. The net moment changes by −0.134 and +0.105 μB per formula unit."]}, "run_times": {"this_property": ["r²SCAN relaxation in a fixed cell, 8 runs (8 atoms, 1,024 k-points, spin-polarised): from 18 s to 31 s (both of those: 2 steps) on 16 vCPUs, summing to 3.1 min."]}}